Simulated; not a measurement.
{"series": "the O 1s line of O that is bonded to two Hf and one In at an interface, from that of the amorphous HfO₂ there, by the stack", "what_changes": "the stack, and the atom's own place and strain", "about": "These values are gathered from the members' own records, and the series may have further members that aren't given here. A pair of members is compared in the methods that have both. The methods disagree on it if two put it in opposite orders, each by more than any stated margin, and it's otherwise too close to tell if one is within that margin. Signs are counted likewise. A percentage is null where the mean size is within the margin. Agreement between methods doesn't show that they're right.", "quantities": [{"quantity": "its shift, in eV", "methods_and_checks": [{"for": ["O134 in a stack of HfO₂ on In-terminated InP(001), 1.6 Å into the amorphous HfO₂ from interface 2"], "about": "XPS binding energies by ΔSCF in VASP 6.6.1, with plane waves to 420 eV and PAW potentials, in the screened hybrid HSE06, the meta-GGA r²SCAN and the GGA PBEsol, each self-consistent. A binding energy is the total energy with one core electron taken from one atom, less the ground state's, with the atoms held. The valence electrons relax about the hole. The hole is spherical and has no spin, and the other core electrons are frozen, so there are no multiplets, spin–orbit splittings, satellites or widths. The structures were relaxed beforehand in our DFT code's HSE06. The runs have the one k-point (¼, ¼, ¼). The electron leaves the cell, and the hole's periodic images are removed by this study's own solution of Komsa and Pasquarello's model, with the layers' calculated optical permittivities. That leaves a lone hole at its nearest interface, with the thick layer on each side going on for ever, and with any layer of under 8.5 Å between them as it is. No layer has free carriers. Each binding energy is calculated as a difference from the same line in a gas, and put on an absolute scale by the measured O 1s at 539.9 eV in H₂O (as given in Huang, J. Chem. Theory Comput., 20, 7990, 2024). A shift uses no measured value. The valence edge of InP is its bulk's, at the layer's middle in the clean stack, in each functional's own bands, and a crystal's includes spin–orbit coupling. Its distance from this cell's last filled level is our DFT code's, with r²SCAN's for PBEsol. A measurement from the Fermi level is higher by that level's height over the edge. Against measurements, this study's HSE06 values (r²SCAN's at metals) were off on average by 0.32 eV (28.4%) in 55 shifts of atoms at interfaces or defects (with the right sign in 50 of the 51 of 0.3 eV or more), 0.33 eV (12.1%) in 16 shifts between layers (with the right sign in 16 of the 16 of 0.3 eV or more) and 0.42 eV (42% of a typical shift of 1 eV) in 38 lines counted from another element's or from a metal's Fermi level. Our marks are 25% with nine right signs in ten for each of the first two groups, and 0.5 eV for the third. By those, the first misses. Without GeO₂'s values, whose miss led us to change Ge's PAW file, the first group was 0.29 eV (26.6%) off, and the first misses. 49 more measured values have no calculated one. A measured peak's assignment to a bonding is itself often inferred, and some were measured on another shell, as Ga's and Ge's 3d. Of the shifts in the first two groups, O's 12 were 0.50 eV (32.1%) off. As a test of the frozen core, HSE06's shifts between gas molecules were set against all-electron ΔSCF in PySCF: O 1s was, on average over 15 shifts, 0.02 eV (1%) off. Each value is one atom's, in one small model, and atoms of one bonding differ by a few tenths of an eV in a glass. The core is frozen but for the hole."}, {"for": ["O202 in a stack of amorphous HfO₂ on amorphous InGaZn₄O₇, 1.0 Å into the amorphous HfO₂ from interface 2"], "about": "XPS binding energies by ΔSCF in VASP 6.6.1, with plane waves to 420 eV and PAW potentials, in the screened hybrid HSE06, the meta-GGA r²SCAN and the GGA PBEsol, each self-consistent. A binding energy is the total energy with one core electron taken from one atom, less the ground state's, with the atoms held. The valence electrons relax about the hole. The hole is spherical and has no spin, and the other core electrons are frozen, so there are no multiplets, spin–orbit splittings, satellites or widths. The structures were relaxed beforehand in our DFT code's HSE06. The runs have the one k-point (¼, ¼, ¼). The electron leaves the cell, and the hole's periodic images are removed by this study's own solution of Komsa and Pasquarello's model, with the layers' calculated optical permittivities. That leaves a lone hole at its nearest interface, with the thick layer on each side going on for ever, and with any layer of under 8.5 Å between them as it is. No layer has free carriers. Each binding energy is calculated as a difference from the same line in a gas, and put on an absolute scale by the measured O 1s at 539.9 eV in H₂O (as given in Huang, J. Chem. Theory Comput., 20, 7990, 2024). A shift uses no measured value. The valence edge of amorphous InGaZn₄O₇ is its bulk's, at the layer's middle in the clean stack, in each functional's own bands, and a crystal's includes spin–orbit coupling. Its distance from this cell's last filled level is our DFT code's, with r²SCAN's for PBEsol. A measurement from the Fermi level is higher by that level's height over the edge. Against measurements, this study's HSE06 values (r²SCAN's at metals) were off on average by 0.32 eV (28.4%) in 55 shifts of atoms at interfaces or defects (with the right sign in 50 of the 51 of 0.3 eV or more), 0.33 eV (12.1%) in 16 shifts between layers (with the right sign in 16 of the 16 of 0.3 eV or more) and 0.42 eV (42% of a typical shift of 1 eV) in 38 lines counted from another element's or from a metal's Fermi level. Our marks are 25% with nine right signs in ten for each of the first two groups, and 0.5 eV for the third. By those, the first misses. Without GeO₂'s values, whose miss led us to change Ge's PAW file, the first group was 0.29 eV (26.6%) off, and the first misses. 49 more measured values have no calculated one. A measured peak's assignment to a bonding is itself often inferred, and some were measured on another shell, as Ga's and Ge's 3d. Of the shifts in the first two groups, O's 12 were 0.50 eV (32.1%) off. As a test of the frozen core, HSE06's shifts between gas molecules were set against all-electron ΔSCF in PySCF: O 1s was, on average over 15 shifts, 0.02 eV (1%) off. Each value is one atom's, in one small model, and atoms of one bonding differ by a few tenths of an eV in a glass. The core is frozen but for the hole."}, {"for": ["O93 in a stack of HfO₂ on In-terminated InAs(001), 0.7 Å into the amorphous HfO₂ from interface 1"], "about": "XPS binding energies by ΔSCF in VASP 6.6.1, with plane waves to 420 eV and PAW potentials, in the screened hybrid HSE06, the meta-GGA r²SCAN and the GGA PBEsol, each self-consistent. A binding energy is the total energy with one core electron taken from one atom, less the ground state's, with the atoms held. The valence electrons relax about the hole. The hole is spherical and has no spin, and the other core electrons are frozen, so there are no multiplets, spin–orbit splittings, satellites or widths. The structures were relaxed beforehand in our DFT code's HSE06. The runs have the one k-point (¼, ¼, ¼). The electron leaves the cell, and the hole's periodic images are removed by this study's own solution of Komsa and Pasquarello's model, with the layers' calculated optical permittivities. That leaves a lone hole at its nearest interface, with the thick layer on each side going on for ever, and with any layer of under 8.5 Å between them as it is. No layer has free carriers. Each binding energy is calculated as a difference from the same line in a gas, and put on an absolute scale by the measured O 1s at 539.9 eV in H₂O (as given in Huang, J. Chem. Theory Comput., 20, 7990, 2024). A shift uses no measured value. The valence edge of InAs is its bulk's, at the layer's middle in the clean stack, in each functional's own bands, and a crystal's includes spin–orbit coupling. Its distance from this cell's last filled level is our DFT code's, with r²SCAN's for PBEsol. A measurement from the Fermi level is higher by that level's height over the edge. Against measurements, this study's HSE06 values (r²SCAN's at metals) were off on average by 0.32 eV (28.4%) in 55 shifts of atoms at interfaces or defects (with the right sign in 50 of the 51 of 0.3 eV or more), 0.33 eV (12.1%) in 16 shifts between layers (with the right sign in 16 of the 16 of 0.3 eV or more) and 0.42 eV (42% of a typical shift of 1 eV) in 38 lines counted from another element's or from a metal's Fermi level. Our marks are 25% with nine right signs in ten for each of the first two groups, and 0.5 eV for the third. By those, the first misses. Without GeO₂'s values, whose miss led us to change Ge's PAW file, the first group was 0.29 eV (26.6%) off, and the first misses. 49 more measured values have no calculated one. A measured peak's assignment to a bonding is itself often inferred, and some were measured on another shell, as Ga's and Ge's 3d. Of the shifts in the first two groups, O's 12 were 0.50 eV (32.1%) off. As a test of the frozen core, HSE06's shifts between gas molecules were set against all-electron ΔSCF in PySCF: O 1s was, on average over 15 shifts, 0.02 eV (1%) off. Each value is one atom's, in one small model, and atoms of one bonding differ by a few tenths of an eV in a glass. The core is frozen but for the hole."}], "members": [{"member": "O134 in a stack of HfO₂ on In-terminated InP(001), 1.6 Å into the amorphous HfO₂ from interface 2", "HSE06": -0.19, "r²SCAN": -0.17, "PBEsol": -0.19}, {"member": "O202 in a stack of amorphous HfO₂ on amorphous InGaZn₄O₇, 1.0 Å into the amorphous HfO₂ from interface 2", "HSE06": -0.27, "r²SCAN": -0.27, "PBEsol": -0.25}, {"member": "O93 in a stack of HfO₂ on In-terminated InAs(001), 0.7 Å into the amorphous HfO₂ from interface 1", "HSE06": -0.49, "r²SCAN": -0.47, "PBEsol": -0.51}], "agreement": {"margin": 0.1, "all methods": {"on_each_member's_sign": {"agree": 3, "disagree": 0}, "on_each_pair's_order": {"agree": 2, "disagree": 0, "too_close_to_tell": 1}}, "r²SCAN against HSE06": {"on_each_member's_sign": {"agree": 3, "disagree": 0}, "on_each_pair's_order": {"agree": 2, "disagree": 0, "too_close_to_tell": 1}, "mean_difference": 0.0133, "mean_absolute_difference_as_percent_of_the_mean_size": 4.2, "mean_absolute_difference_in_changes_between_members_as_percent_of_their_mean_size": 6.7}, "PBEsol against HSE06": {"on_each_member's_sign": {"agree": 3, "disagree": 0}, "on_each_pair's_order": {"agree": 2, "disagree": 0, "too_close_to_tell": 1}, "mean_difference": 0.0, "mean_absolute_difference_as_percent_of_the_mean_size": 4.2, "mean_absolute_difference_in_changes_between_members_as_percent_of_their_mean_size": 13.3}}}]}